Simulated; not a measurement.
{"formula": "CaSb4Te7", "space_group": "P-3m1", "property": "refractive index and optical absorption", "method": {"name": "r²SCAN with spin–orbit coupling, by independent particles, with the shift that would give HSE06's gap without the coupling, and without excitons, local fields or phonons", "program": "dft"}, "notes": ["Optical spectrum by independent particles, in the DFT code with r²SCAN and spin–orbit coupling, on the structure that r²SCAN+rVV10 relaxed, without excitons, local fields or phonons. Each transition is smeared by 0.1 eV, which limits how well an onset is placed.", "The remaining notes are on the crystal's structure and ground state.", "Without spin–orbit coupling, a narrow gap in r²SCAN+rVV10 of a compound of Sb, Te, Hg or Tl can be too wide as well as too narrow.", "With spin–orbit coupling a gap in r²SCAN+rVV10 is usually too narrow, so it needn't be nearer the real one than the gap without."], "caution": "Some of these results are doubtful; see the notes after them.", "structure": {"cell": {"a": 4.317, "c": 24.433}, "sites": [["Ca", "1a", 0, 0, 0], ["Sb", "2d", "1/3", "2/3", 0.1604], ["Sb", "2d", "1/3", "2/3", 0.4197], ["Te", "1b", 0, 0, 0.5], ["Te", "2c", 0, 0, 0.2282], ["Te", "2d", "1/3", "2/3", 0.6491], ["Te", "2d", "1/3", "2/3", 0.9218]], "relaxed_in": "r²SCAN+rVV10", "starting_structure": "a calculated one, made by putting other elements into a structure from the Materials Project or the Crystallography Open Database and relaxing it with the learned potential PET-OMat"}, "values": {"refractive_index_at_589_nm": null, "onset_of_direct_absorption_at_1_per_μm_eV": null}, "ground_state": {"method": "r²SCAN+rVV10", "program": "dft", "energy_above_hull_meV_per_atom": 21, "magnetic_order": "none"}, "notes_on_the_results": {"notes": ["Since the unshifted direct gap with the coupling is so narrow, none of the figures in these notes is given as a value.", "Every transition is moved up by 0.14 eV, which without the coupling would make the least direct gap 0.61 eV, as in HSE06. The coupling narrows r²SCAN's least direct gap by 0.43 eV, to 0.03 eV, which the shift makes 0.18 eV. It narrows r²SCAN's band gap by 0.43 eV, and the same change turns the 0.61 eV in HSE06 into 0.18 eV.", "Averaged over polarisations, absorption reaches 1 per μm (10⁴ cm⁻¹) at 0.18 eV, which is at the band gap of 0.18 eV, and 10 per μm at 1.00 eV. At 589 nm (2.10 eV) it is 68 per μm.", "Some polarisation reaches 1 per μm at 0.18 eV, and at 0.60 eV all of them do, a spread of 0.42 eV. By axis, it is first reached at 0.18 eV across c and 0.60 eV along c. In between, the strongest absorption falls back to 2.0 per μm, at 0.38 eV.", "Up to 7 eV, the mean ε₂, smoothed by 0.1 eV, has a peak of 38 at 2.3 eV.", "With the ions held, the mean permittivity is 45.84 in the static limit, for a long-wave index of 6.77 and a birefringence of 2.669. At 589 nm the mean refractive index is 5.17 (4.33 across c and 6.74 along c), with a birefringence of 2.412. That photon's energy lies above the direct gap, so the index there is the real part of a complex one, and can change fast with the wavelength. The mean index doesn't rise from 656 nm to 486, where it is 5.37 and 3.54, so it has no Abbe number.", "Sunlight (AM1.5G) offers 69.0 mA/cm² above the band gap of 0.18 eV, of which a film 500 nm thick on a mirror, with no reflection at its front, absorbs 67.7. With only the radiative loss of a perfect absorber with that gap, the film's efficiency would be 1.0%.", "Without the coupling, by the same functional and shift, absorption would reach 1 per μm at 0.72 eV, which is 0.11 eV above its band gap of 0.61 eV; at 589 nm the absorption would be 71 per μm and the index 5.38; the film's efficiency would be 18.5%.", "Local fields would lower the index and the absorption most for light polarised perpendicular to its layers. The shift exceeds the unshifted direct gap with the coupling, so the strength of the absorption near the edge is uncertain. With the coupling the unshifted direct gap is under 0.15 eV. In this sum one k-point at so narrow a gap stands for its whole cell of the mesh, or is missed, so the absorption near the edge and the permittivity can be out several times over."], "on_the_method": {"known_error": "Our tests don't cover a spectrum that fails its checks."}}, "run_times": {"this_property": ["r²SCAN single point, 2 runs (12 atoms): 9 s (27 k-points) and 19 s (144 k-points) on 4 vCPUs (AMD EPYC).", "r²SCAN single point with band energies (12 atoms, 98 k-points, bands at 71 k-points): 15 s on 16 vCPUs (AMD EPYC).", "r²SCAN single point with band energies (12 atoms, 98 k-points, bands at 4 k-points): 14 s on 4 vCPUs (AMD EPYC).", "HSE06 single point with band energies (12 atoms, 98 k-points, bands at 3 k-points): 55 s on 16 vCPUs (AMD EPYC).", "r²SCAN+SOC single point with band energies (12 atoms, 98 k-points, with a search for the band edges over many further k-points): 20 s on 16 vCPUs (AMD EPYC).", "r²SCAN+SOC ground state and band symmetries (12 atoms, 72 k-points): 80 s on 16 vCPUs (AMD EPYC).", "r²SCAN+SOC single point with independent-particle optics (12 atoms, 144 k-points, 3,888-point k-mesh for the optics, 148 empty bands): 90 min on 32 vCPUs (AMD EPYC).", "r²SCAN single point with independent-particle optics (12 atoms, 144 k-points, 3,888-point k-mesh for the optics, 74 empty bands): 4.5 min on 16 vCPUs (AMD EPYC).", "r²SCAN single point with independent-particle optics (12 atoms, 144 k-points, 74 empty bands, k·p interpolation between the k-points): 11 min on 4 vCPUs (AMD EPYC).", "Together these used 51 vCPU-hours."]}}